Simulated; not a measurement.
{"formula": "MnPtSbO6", "space_group": "C2/c", "property": "electric field gradients and quadrupole couplings", "method": {"name": "r²SCAN+U (U = 1.7 eV on Mn)", "program": "dft", "known_error": "In our tests on 74 crystals, none a known magnet or with a U, 83 quadrupole couplings lay typically 10% from the measured ones, but small ones can be far off, and in four salts with nearly degenerate d orbitals Fe's Mössbauer splittings were mostly 1.6 to 3 times too large."}, "notes": ["The gradients are for atoms at rest. Vzz is the tensor's principal value of largest size. A coupling is the size of eQVzz/h, for the isotope's tabulated quadrupole moment Q (Stone, IAEA, INDC(NDS)-0833, 2021). A site's number counts its element's sites in the structure's order.", "Spin–orbit coupling is left out, which can move the gradients at and beside Pt and Sb. In our tests it moved some heavy elements' by next to nothing, and Bi's in Bi₂Se₃ by over half.", "The gradients are those of the magnetic state, whose order, uneven filling of the orbitals or slight distortion can give a site a gradient or an asymmetry that the structure's symmetry forbids. Where it makes a site's atoms differ, the largest is given. An NQR line leaves out the hyperfine field of that order, which would split it.", "The remaining notes are on the crystal's structure and ground state.", "In our tests on oxides, the gap in r²SCAN with a U missed measured ones by 0.5 eV on average, and was about as often too wide as too narrow.", "r²SCAN+U can choose the wrong magnetic order, or give one to a crystal that really has none.", "With a U, an order of the d orbitals can distort a crystal far more than it really does."], "caution": "The crystal's structure or ground state is in some doubt; see the notes after the results.", "values": {"sites": {"Mn": {"Vzz_1e21_V_per_m2": -3.97, "asymmetry": 0.62, "isotope": "55Mn", "quadrupole_coupling_size_MHz": 31.7, "highest_NQR_line_MHz": 8.92}, "Pt": {"Vzz_1e21_V_per_m2": null}, "Sb": {"Vzz_1e21_V_per_m2": 7.66, "asymmetry": 0.46, "Vzz_axis": "at 74° to its shortest bond (to O)", "isotope": "121Sb", "quadrupole_coupling_size_MHz": 101, "highest_NQR_line_MHz": 29.0}, "O1": {"Vzz_1e21_V_per_m2": -14.9, "asymmetry": 0.44, "isotope": "17O", "quadrupole_coupling_size_MHz": 9.22, "highest_NQR_line_MHz": 2.67}, "O2": {"Vzz_1e21_V_per_m2": -14.7, "asymmetry": 0.21, "isotope": "17O", "quadrupole_coupling_size_MHz": 9.08, "highest_NQR_line_MHz": 2.7}, "O3": {"Vzz_1e21_V_per_m2": -13.9, "asymmetry": 0.23, "isotope": "17O", "quadrupole_coupling_size_MHz": 8.62, "highest_NQR_line_MHz": 2.56}}}, "structure": {"cell": {"a": 5.242, "b": 8.72, "c": 8.745, "beta": 93.46}, "sites": [["Mn", "4a", 0, 0, 0], ["Pt", "4e", 0, 0.3287, 0.25], ["Sb", "4e", 0, 0.6634, 0.25], ["O", "8f", 0.1462, 0.4972, 0.1301], ["O", "8f", 0.1621, 0.1733, 0.6288], ["O", "8f", 0.1649, 0.1652, 0.1247]], "relaxed_in": "r²SCAN+U (U = 1.7 eV on Mn)", "starting_structure": "a calculated one from the Alexandria database"}, "ground_state": {"method": "r²SCAN+U", "program": "dft", "energy_above_hull_meV_per_atom": 86, "magnetic_order": "ferromagnetic"}, "notes_on_the_results": {"notes": ["In 10²¹ V/m², Vzz comes out as −6.15 (asymmetry 0.15) at Pt. That isn't given as a value, since it's what is left of large parts that cancel, on which our codes have disagreed.", "By Löwdin's projections, Sb's p orbital along the axis of Vzz holds 0.57 electrons, and the two across it 0.59 each on average. These counts move charge from anions to cations, so they compare only between sites with like neighbours, and to about 0.03 electron. In our tests an imbalance of under 0.2 electron followed the gradient poorly.", "The remaining notes are on the crystal's structure and ground state.", "The crystal's relaxation began in space group P-31c with 18 atoms in the primitive cell, and didn't keep that symmetry.", "Another structure of this formula, one built by analogy with a form of PtCrSbO₆, in space group Pc, lies 69 meV per atom below the crystal.", "The electrons with a U may settle in several states, and this is the lowest that a search found in this cell."]}, "run_times": {"this_property": ["r²SCAN+U single point with electric field gradients, 2 runs (36 atoms, spin-polarised): 86 s (144 k-points) and 2.4 min (240 k-points) on 16 vCPUs (AMD EPYC).", "r²SCAN+U single point (36 atoms, 384 k-points, spin-polarised): 5.8 min on 16 vCPUs (AMD EPYC).", "Together these used 2.6 vCPU-hours."]}}